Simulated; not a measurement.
{"formula": "CaCdSnO4", "space_group": "Imma", "property": "refractive index and optical absorption", "method": {"name": "r²SCAN by independent particles, moved to HSE06's gap, without excitons, local fields, phonons or spin–orbit coupling", "program": "dft", "known_error": "In our tests on 54 crystals with direct gaps over 1.2 eV, it missed the refractive index measured below the gap by 3% on average, while Abbe numbers were about a quarter too high, and absorption near the edge was often only half the measured."}, "notes": ["The onsets share the error of HSE06's gap. In our tests on 31 oxides and halides of Zn, Cd, Ga, In, Ge, Sn or Sb, HSE06's gap was nearly always narrower than the measured one, by 0.55 eV on average.", "The remaining notes are on the crystal's structure and ground state.", "The gap of an oxide of Zn, Cd, In or tetravalent Sn in r²SCAN is often half the real one."], "structure": {"cell": {"a": 6.405, "b": 6.526, "c": 9.634}, "sites": [["Ca", "4e", 0, 0.25, 0.6128], ["Cd", "4a", 0, 0, 0], ["Sn", "4c", 0.25, 0.25, 0.25], ["O", "8h", 0, 0.0353, 0.2478], ["O", "8i", 0.2418, 0.25, 0.0382]], "relaxed_in": "r²SCAN", "starting_structure": "a calculated one from the Alexandria database"}, "values": {"refractive_index_at_long_wavelengths": 1.88, "electronic_permittivity": 3.53, "refractive_index_at_589_nm": 1.92, "refractive_index_at_589_nm_by_polarisation": {"along a": 1.93, "along b": 1.9, "along c": 1.93}, "birefringence_at_long_wavelengths": 0.033, "birefringence_at_589_nm": 0.036, "abbe_number": 31, "onset_of_direct_absorption_at_1_per_μm_eV": 4.21, "onset_above_band_gap_eV": 1.22, "onset_of_direct_absorption_at_10_per_μm_eV": 4.78, "direct_absorption_at_589_nm_per_μm": 0, "efficiency_of_an_ideal_solar_cell_0.5_μm_thick_by_direct_absorption_percent": 0.4}, "ground_state": {"method": "r²SCAN", "program": "dft", "energy_above_hull_meV_per_atom": 54, "magnetic_order": "none"}, "notes_on_the_results": {"notes": ["Every transition is moved up by 0.99 eV, which makes the least direct gap 3.08 eV, as in HSE06. The band gap in HSE06 is 2.99 eV, and without phonons nothing is absorbed between the two.", "The transition across r²SCAN's least direct gap, at Γ, is forbidden or nearly so: its Kane energy 2|p|²/m is under 0.01 eV. The first transition at that point whose mean Kane energy is 1 eV or more lies 1.14 eV higher.", "Direct absorption that is under 1 per μm, but can still matter in a thick piece, begins at the least direct gap of 3.08 eV.", "Some polarisation reaches 1 per μm at 4.20 eV, and at 4.37 eV all of them do, a spread of 0.17 eV. By axis, it is first reached at 4.20 eV along a, 4.29 eV along b and 4.37 eV along c.", "Up to 10 eV, the mean ε₂, smoothed by 0.1 eV, has peaks of 3.7 at 8.3 eV and 4.6 at 9.4 eV.", "Sunlight (AM1.5G) offers 1.9 mA/cm² above the band gap of 2.99 eV, of which a film 500 nm thick on a mirror, with no reflection at its front, absorbs 0.2 by direct transitions. With only the radiative loss of a perfect absorber with that gap, a film's efficiency would be 0.4%."]}, "run_times": {"this_property": ["HSE06 single point with band energies (14 atoms, 48 k-points, bands at 3 k-points): 13 s on 16 vCPUs (AMD EPYC).", "r²SCAN single point with independent-particle optics (14 atoms, 72 k-points, 36-point k-mesh for the optics, 122 bands, k·p interpolation between the k-points): 85 s on 4 vCPUs (Intel Xeon).", "r²SCAN single point with independent-particle optics (14 atoms, 72 k-points, 1 k-point for the optics, 31 empty bands): 20 s on 4 vCPUs (Intel Xeon).", "Together these used 10 vCPU-minutes."]}}